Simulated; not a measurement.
{"formula": "Hf3CoTe", "space_group": "P2_1/m", "property": "relaxed structure and formation energy", "method": {"name": "r²SCAN", "program": "dft", "known_error": "On compounds other than oxides and halides in our tests, it missed measured formation enthalpies by 0.06 eV per atom and volumes by 1.6% on average. Its competing phases and elements may have used any of our builds. Put on one zero, their energies agreed within 0.13 meV per atom in nine of ten, but about one magnetic run in fifty ended in another state."}, "notes": ["A learned potential took the relaxation's first steps, and DFT finished it. No distortion of lower symmetry was looked for, except any that an order of spins or orbitals brings, so the crystal may be unstable against one.", "The values with spin–orbit coupling rest on a further run, with no atom moved. All the others leave it out.", "The hull is built from a list of measured and predicted phases of these elements, in the same method. Most of those were relaxed by a learned potential and then loosely by DFT, which in a few left the potential's cell as it was.", "In our tests the cohesive energies of 22 transition metals missed by 0.4 eV per atom on average, and a compound carries its elements' errors in proportion.", "The states at the Fermi level are averaged over about 0.1 eV.", "A label such as Hf1 counts that element's sites, in the structure's order.", "Our list of phases has no other structure of this formula, so none was compared."], "values": {"formation_energy_eV_per_atom": -0.404, "energy_above_hull_meV_per_atom": 110, "cohesive_energy_eV_per_atom": 5.62, "band_gap_eV": 0.0, "states_at_fermi_level_per_eV_per_atom": 0.77, "unenhanced_sommerfeld_coefficient_mJ_per_K2_per_mol_of_atoms": 1.81, "density_g_per_cm3": 11.87, "volume_Å3_per_atom": 20.2, "magnetic_order": "none", "formation_energy_with_spin_orbit_eV_per_atom": -0.403, "band_gap_with_spin_orbit_eV": 0.0, "states_at_fermi_level_with_spin_orbit_per_eV_per_atom": 0.78, "dimensions_of_bonding": 3, "is_polar": false, "nearest_neighbours_Å": {"Hf–Co": 2.44, "Hf–Te": 2.88}, "neighbours": {"Hf1": "3 Co (2 at 2.71 and 1 at 2.73 Å), 3 Te (2 at 3.07 and 1 at 3.29 Å) and 8 Hf at 3.09 to 3.70 Å", "Hf2": "1 Co at 2.44 Å, 3 Te (2 at 2.88 and 1 at 3.08 Å) and 8 Hf (6 at 3.09 to 3.11 and 2 at 3.63 to 3.70 Å)", "Hf3": "3 Co (2 at 2.54 and 1 at 2.73 Å), 3 Te (1 at 2.93 and 2 at 3.19 Å) and 6 Hf at 3.11 to 3.63 Å", "Co": "7 Hf at 2.44 to 2.73 Å and 2 Co at 2.47 Å", "Te": "9 Hf at 2.88 to 3.29 Å"}, "lowest_mixture_of_other_formulas": [{"formula": "Hf3Te2", "space_group": "I4/mmm", "share_of_atoms": 0.5, "formation_energy_eV_per_atom": -0.698, "structure_is_from": "the Materials Project"}, {"formula": "HfCo", "space_group": "Pm-3m", "share_of_atoms": 0.4, "formation_energy_eV_per_atom": -0.412, "structure_is_from": "the Materials Project"}, {"formula": "Hf", "share_of_atoms": 0.1}], "energy_above_that_mixture_meV_per_atom": 110}, "structure": {"cell": {"a": 7.52, "b": 3.875, "c": 7.489, "beta": 112.23}, "sites": [["Hf", "2e", 0.0186, 0.25, 0.2102], ["Hf", "2e", 0.3264, 0.25, 0.9249], ["Hf", "2e", 0.6958, 0.25, 0.4081], ["Co", "2e", 0.0863, 0.25, 0.5955], ["Te", "2e", 0.6631, 0.25, 0.7862]], "relaxed_in": "r²SCAN", "before_relaxation": {"source": "a calculated one from the Alexandria database", "space_group": "P2_1/m", "cell": {"a": 7.524, "b": 3.718, "c": 7.725, "beta": 107.69}, "sites": [["Hf", "2e", 0.0424, 0.25, 0.2328], ["Hf", "2e", 0.3153, 0.25, 0.9307], ["Hf", "2e", 0.6971, 0.25, 0.4051], ["Co", "2e", 0.0804, 0.25, 0.6076], ["Te", "2e", 0.6374, 0.25, 0.7676]]}}, "notes_on_the_results": {"notes": ["Through its 3 Te, each Hf shares edges with 4 Hf, and corners with 16 Hf (Hf–Te–Hf 59 to 155°). That count leaves out Co.", "The formation energy is relative to hcp Hf, ferromagnetic fcc Co (lower in r²SCAN than its usual form) and trigonal Te.", "No lower state came from starting with parallel or opposed spins. The first, coarse run had moments, which died in the relaxation."]}, "run_times": {"relaxation_and_ground_state": ["The learned potential PET-OMat, first guess at the structure, which DFT may not use (10 atoms): 10 s on 4 vCPUs (AMD EPYC).", "r²SCAN single point, 4 runs (10 atoms): from 14 s (144 k-points, light settings) to 23 s (48 k-points, spin-polarised) on 4 vCPUs (Intel Xeon), summing to 72 s.", "r²SCAN single point, 9 runs: from 15 s (10 atoms, 144 k-points, spin-polarised, light settings) to 65 s (20 atoms, 100 k-points, spin-polarised, light settings) on 16 vCPUs, summing to 5.2 min.", "r²SCAN relaxation, 3 runs (10 atoms): from 55 s (432 k-points, 7 steps) to 3.2 min (180 k-points, spin-polarised, 11 steps) on 16 vCPUs (Intel Xeon), summing to 5.4 min.", "r²SCAN single point with band energies (10 atoms, 240 k-points, bands at 324 k-points): 27 s on 16 vCPUs (Intel Xeon).", "r²SCAN single point with density of states (10 atoms, 96 k-points, 768-point k-mesh for the density of states): 17 s on 16 vCPUs (Intel Xeon).", "r²SCAN+SOC single point with density of states (10 atoms, 96 k-points, 768-point k-mesh for the density of states): 1.9 min on 16 vCPUs (Intel Xeon).", "Together these used 3.6 vCPU-hours."]}}